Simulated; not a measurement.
{"formula": "Li4Ca5Pt4", "space_group": "I4/m", "property": "plasma frequency and Fermi velocity", "method": {"name": "r²SCAN", "program": "The DFT code and BoltzTraP2 26.3.1", "known_error": "In our tests on 28 metals, its plasma frequencies missed the measured ones by 13% in the median and were mostly too high, most of all in the magnets Fe and FeSn, at 1.7 and 2.6 times the measured."}, "notes": ["BoltzTraP2 interpolated the bands from 2256 irreducible k-points. The sums over the Fermi surface are at 300 K, without spin–orbit coupling. The plasma frequency is Drude's, unscreened. All electrons are taken to have one mean free path λ, which isn't calculated. Correlations that make electrons heavier are left out."], "values": {"plasma_frequency_eV": 2.66, "rms_fermi_velocity_1e5_m_per_s": 3.65, "resistivity_times_mean_free_path_1e-16_ohm_m2": 28.1, "lowest_plasma_frequency_eV": 2.46, "highest_plasma_frequency_eV": 3.03, "resistivity_times_mean_free_path_along_best_axis_1e-16_ohm_m2": 23.0, "resistivity_times_mean_free_path_along_worst_axis_1e-16_ohm_m2": 31.7}, "structure": {"cell": {"a": 11.45, "c": 4.203}, "sites": [["Li", "8h", 0.1056, 0.422, 0], ["Ca", "2a", 0, 0, 0], ["Ca", "8h", 0.2899, 0.6285, 0], ["Pt", "8h", 0.0606, 0.7484, 0]], "relaxed_in": "r²SCAN", "starting_structure": "a calculated one from the Alexandria database"}, "ground_state": {"method": "r²SCAN", "program": "dft", "energy_above_hull_meV_per_atom": 19, "magnetic_order": "none"}, "notes_on_the_results": {"notes": ["The plasma frequency is 2.46 eV in the ab plane and 3.03 along c, with a root mean square of 2.66. On their own k-mesh, these sums have 0.43 states per eV and atom at the Fermi level.", "The resistivity times λ is 31.7 × 10⁻¹⁶ Ω m² in the ab plane and 23.0 along c, with a harmonic mean of 28.1."]}, "run_times": {"this_property": ["r²SCAN single point with band energies, 10 runs (13 atoms, 160 k-points): from 16 s (bands at 53 k-points) to 41 s (bands at 810 k-points) on 16 vCPUs (Intel Xeon), summing to 4.4 min.", "BoltzTraP2, band interpolation and Boltzmann transport, 5 runs (13 atoms): from 3 s (4 bands, 53 irreducible k-points) to 35 s (6 bands, 2,256 irreducible k-points) on 4 vCPUs (AMD EPYC), summing to 55 s.", "Together these used 74 vCPU-minutes."]}}